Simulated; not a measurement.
{"series": "A free film of monoclinic (P2₁/c) Hf0.5Zr0.5O2 with (001) faces, 6 layers of cations thick, at its crystal's own lattice, with n × (HCl taken up) on each face of the cell", "what_changes": "the number n", "about": "These values are gathered from the members' own records, and the series may have further members that aren't given here. A pair of members is compared in the methods that have both. The methods disagree on it if two put it in opposite orders, each by more than any stated margin, and it's otherwise too close to tell if one is within that margin. Signs are counted likewise. A percentage is null where the mean size is within the margin. Agreement between methods doesn't show that they're right.", "quantities": [{"quantity": "the mean surface energy of its two faces, against free HCl at 0 K, in J/m²", "methods_and_checks": ["Single points, in VASP unless another code is named, on r²SCAN+rVV10 structures that the learned potential PET-MAD searched, at 0 K with static nuclei. One-shot HSE06 is HSE06's energy and levels on r²SCAN+rVV10's orbitals, without self-consistency. It hasn't been checked against measurements. A search with twice the effort, from another seed, found a lower form, by over 0.02 J/m², in 3 of 34 films with an ending or moved ions that keep their phase. The largest gain was 0.09 J/m², or 8% of their mean surface energy. The records give the forms so found, but a film with no such start may have missed as much."], "members": [{"member": "n = 1", "r²SCAN+rVV10": 0.595, "r²SCAN": 0.474, "PBEsol": 0.462, "LDA": 0.489, "one-shot HSE06": 0.425, "HSE06": 0.424}, {"member": "n = 2", "r²SCAN+rVV10": -0.115, "r²SCAN": -0.105, "PBEsol": -0.145, "LDA": -0.406, "one-shot HSE06": -0.054, "HSE06": -0.06}], "agreement": {"margin": 0.02, "all methods": {"on_each_member's_sign": {"agree": 2, "disagree": 0}, "on_each_pair's_order": {"agree": 1, "disagree": 0}}, "r²SCAN against r²SCAN+rVV10": {"on_each_member's_sign": {"agree": 2, "disagree": 0}, "on_each_pair's_order": {"agree": 1, "disagree": 0}, "mean_difference": -0.0555, "mean_absolute_difference_as_percent_of_the_mean_size": 18.5, "mean_absolute_difference_in_changes_between_members_as_percent_of_their_mean_size": 18.5}, "PBEsol against r²SCAN+rVV10": {"on_each_member's_sign": {"agree": 2, "disagree": 0}, "on_each_pair's_order": {"agree": 1, "disagree": 0}, "mean_difference": -0.0815, "mean_absolute_difference_as_percent_of_the_mean_size": 23.0, "mean_absolute_difference_in_changes_between_members_as_percent_of_their_mean_size": 14.5}, "LDA against r²SCAN+rVV10": {"on_each_member's_sign": {"agree": 2, "disagree": 0}, "on_each_pair's_order": {"agree": 1, "disagree": 0}, "mean_difference": -0.199, "mean_absolute_difference_as_percent_of_the_mean_size": 55.9, "mean_absolute_difference_in_changes_between_members_as_percent_of_their_mean_size": 26.1}, "one-shot HSE06 against r²SCAN+rVV10": {"on_each_member's_sign": {"agree": 2, "disagree": 0}, "on_each_pair's_order": {"agree": 1, "disagree": 0}, "mean_difference": -0.0545, "mean_absolute_difference_as_percent_of_the_mean_size": 32.5, "mean_absolute_difference_in_changes_between_members_as_percent_of_their_mean_size": 32.5}, "HSE06 against r²SCAN+rVV10": {"on_each_member's_sign": {"agree": 2, "disagree": 0}, "on_each_pair's_order": {"agree": 1, "disagree": 0}, "mean_difference": -0.058, "mean_absolute_difference_as_percent_of_the_mean_size": 31.8, "mean_absolute_difference_in_changes_between_members_as_percent_of_their_mean_size": 31.8}}}, {"quantity": "the film's energy over the compound's usual crystal, against free HCl at 0 K, in meV per cation", "methods_and_checks": ["Single points, in VASP unless another code is named, on r²SCAN+rVV10 structures that the learned potential PET-MAD searched, at 0 K with static nuclei. One-shot HSE06 is HSE06's energy and levels on r²SCAN+rVV10's orbitals, without self-consistency. It hasn't been checked against measurements. A search with twice the effort, from another seed, found a lower form, by over 0.02 J/m², in 3 of 34 films with an ending or moved ions that keep their phase. The largest gain was 0.09 J/m², or 8% of their mean surface energy. The records give the forms so found, but a film with no such start may have missed as much."], "members": [{"member": "n = 1", "r²SCAN+rVV10": 165.0, "r²SCAN": 131.6, "PBEsol": 127.9, "LDA": 135.6, "one-shot HSE06": 117.8, "HSE06": 117.5}, {"member": "n = 2", "r²SCAN+rVV10": -31.3, "r²SCAN": -28.8, "PBEsol": -40.1, "LDA": -112.1, "one-shot HSE06": -14.9, "HSE06": -16.6}], "agreement": {"margin": 3.0, "all methods": {"on_each_member's_sign": {"agree": 2, "disagree": 0}, "on_each_pair's_order": {"agree": 1, "disagree": 0}}, "r²SCAN against r²SCAN+rVV10": {"on_each_member's_sign": {"agree": 2, "disagree": 0}, "on_each_pair's_order": {"agree": 1, "disagree": 0}, "mean_difference": -15.5, "mean_absolute_difference_as_percent_of_the_mean_size": 18.3, "mean_absolute_difference_in_changes_between_members_as_percent_of_their_mean_size": 18.3}, "PBEsol against r²SCAN+rVV10": {"on_each_member's_sign": {"agree": 2, "disagree": 0}, "on_each_pair's_order": {"agree": 1, "disagree": 0}, "mean_difference": -22.9, "mean_absolute_difference_as_percent_of_the_mean_size": 23.4, "mean_absolute_difference_in_changes_between_members_as_percent_of_their_mean_size": 14.4}, "LDA against r²SCAN+rVV10": {"on_each_member's_sign": {"agree": 2, "disagree": 0}, "on_each_pair's_order": {"agree": 1, "disagree": 0}, "mean_difference": -55.1, "mean_absolute_difference_as_percent_of_the_mean_size": 56.1, "mean_absolute_difference_in_changes_between_members_as_percent_of_their_mean_size": 26.2}, "one-shot HSE06 against r²SCAN+rVV10": {"on_each_member's_sign": {"agree": 2, "disagree": 0}, "on_each_pair's_order": {"agree": 1, "disagree": 0}, "mean_difference": -15.4, "mean_absolute_difference_as_percent_of_the_mean_size": 32.4, "mean_absolute_difference_in_changes_between_members_as_percent_of_their_mean_size": 32.4}, "HSE06 against r²SCAN+rVV10": {"on_each_member's_sign": {"agree": 2, "disagree": 0}, "on_each_pair's_order": {"agree": 1, "disagree": 0}, "mean_difference": -16.4, "mean_absolute_difference_as_percent_of_the_mean_size": 31.7, "mean_absolute_difference_in_changes_between_members_as_percent_of_their_mean_size": 31.7}}}, {"quantity": "the film's gap, in eV", "methods_and_checks": ["Single points, in VASP unless another code is named, on r²SCAN+rVV10 structures that the learned potential PET-MAD searched, at 0 K with static nuclei. One-shot HSE06 is HSE06's energy and levels on r²SCAN+rVV10's orbitals, without self-consistency. The crystals' ionisation energies in HSE06, one-shot or self-consistent, against 9 from photoemission on oxides and GaN: 7% off on average (our mark is 10%), and 3 are too large in size; the changes between them are 71% off (mark 50%), and 24 of 27 go the right way. This missed our marks. A search with twice the effort, from another seed, found a lower form, by over 0.02 J/m², in 3 of 34 films with an ending or moved ions that keep their phase. The largest gain was 0.09 J/m², or 8% of their mean surface energy. The records give the forms so found, but a film with no such start may have missed as much. With hydrogen on the faces, the levels depend on which of several nearly tied arrangements is lowest. In 33 of our first 94 watered films with several forms, those within 0.1 eV of each other differed by over 0.5 eV in the vacuum's step, and by up to 1.9 eV, or 30% of an ionisation energy. One-shot gaps are wider than self-consistent ones by 10% in TiO2, 32% in CeO2, and within 5% of them in our other compounds that had both."], "members": [{"member": "n = 1", "r²SCAN+rVV10": 3.96, "one-shot HSE06": 5.13, "HSE06": 4.99}, {"member": "n = 2", "r²SCAN+rVV10": 3.49, "one-shot HSE06": 4.6, "HSE06": 4.45}], "agreement": {"margin": 0.05, "all methods": {"on_each_member's_sign": {"agree": 2, "disagree": 0}, "on_each_pair's_order": {"agree": 1, "disagree": 0}}, "one-shot HSE06 against r²SCAN+rVV10": {"on_each_member's_sign": {"agree": 2, "disagree": 0}, "on_each_pair's_order": {"agree": 1, "disagree": 0}, "mean_difference": 1.14, "mean_absolute_difference_as_percent_of_the_mean_size": 30.6, "mean_absolute_difference_in_changes_between_members_as_percent_of_their_mean_size": 12.8}, "HSE06 against r²SCAN+rVV10": {"on_each_member's_sign": {"agree": 2, "disagree": 0}, "on_each_pair's_order": {"agree": 1, "disagree": 0}, "mean_difference": 0.995, "mean_absolute_difference_as_percent_of_the_mean_size": 26.7, "mean_absolute_difference_in_changes_between_members_as_percent_of_their_mean_size": 14.9}}}, {"quantity": "the crystal's ionisation energy through the film's faces, as their mean, in eV", "methods_and_checks": ["Single points, in VASP unless another code is named, on r²SCAN+rVV10 structures that the learned potential PET-MAD searched, at 0 K with static nuclei. One-shot HSE06 is HSE06's energy and levels on r²SCAN+rVV10's orbitals, without self-consistency. The crystals' ionisation energies in HSE06, one-shot or self-consistent, against 9 from photoemission on oxides and GaN: 7% off on average (our mark is 10%), and 3 are too large in size; the changes between them are 71% off (mark 50%), and 24 of 27 go the right way. This missed our marks. A search with twice the effort, from another seed, found a lower form, by over 0.02 J/m², in 3 of 34 films with an ending or moved ions that keep their phase. The largest gain was 0.09 J/m², or 8% of their mean surface energy. The records give the forms so found, but a film with no such start may have missed as much. With hydrogen on the faces, the levels depend on which of several nearly tied arrangements is lowest. In 33 of our first 94 watered films with several forms, those within 0.1 eV of each other differed by over 0.5 eV in the vacuum's step, and by up to 1.9 eV, or 30% of an ionisation energy. One-shot gaps are wider than self-consistent ones by 10% in TiO2, 32% in CeO2, and within 5% of them in our other compounds that had both."], "members": [{"member": "n = 1", "r²SCAN+rVV10": 7.79, "one-shot HSE06": 8.53, "HSE06": 8.52}, {"member": "n = 2", "r²SCAN+rVV10": 8.97, "one-shot HSE06": 9.7, "HSE06": 9.71}], "agreement": {"margin": 0.05, "all methods": {"on_each_member's_sign": {"agree": 2, "disagree": 0}, "on_each_pair's_order": {"agree": 1, "disagree": 0}}, "one-shot HSE06 against r²SCAN+rVV10": {"on_each_member's_sign": {"agree": 2, "disagree": 0}, "on_each_pair's_order": {"agree": 1, "disagree": 0}, "mean_difference": 0.735, "mean_absolute_difference_as_percent_of_the_mean_size": 8.8, "mean_absolute_difference_in_changes_between_members_as_percent_of_their_mean_size": 0.8}, "HSE06 against r²SCAN+rVV10": {"on_each_member's_sign": {"agree": 2, "disagree": 0}, "on_each_pair's_order": {"agree": 1, "disagree": 0}, "mean_difference": 0.735, "mean_absolute_difference_as_percent_of_the_mean_size": 8.8, "mean_absolute_difference_in_changes_between_members_as_percent_of_their_mean_size": 0.8}}}, {"quantity": "the energy of the change from the bare film, against free HCl at 0 K, in eV for each (HCl taken up)", "methods_and_checks": ["Single points, in VASP unless another code is named, on r²SCAN+rVV10 structures that the learned potential PET-MAD searched, at 0 K with static nuclei. One-shot HSE06 is HSE06's energy and levels on r²SCAN+rVV10's orbitals, without self-consistency. It hasn't been checked against measurements. A search with twice the effort, from another seed, found a lower form, by over 0.02 J/m², in 3 of 34 films with an ending or moved ions that keep their phase. The largest gain was 0.09 J/m², or 8% of their mean surface energy. The records give the forms so found, but a film with no such start may have missed as much."], "members": [{"member": "n = 1", "r²SCAN+rVV10": -2.208, "r²SCAN": -1.985, "PBEsol": -1.922, "LDA": -2.353, "one-shot HSE06": -1.856, "HSE06": -1.854}, {"member": "n = 2", "r²SCAN+rVV10": -1.693, "r²SCAN": -1.474, "PBEsol": -1.465, "LDA": -1.919, "one-shot HSE06": -1.326, "HSE06": -1.329}], "agreement": {"margin": 0.03, "all methods": {"on_each_member's_sign": {"agree": 2, "disagree": 0}, "on_each_pair's_order": {"agree": 1, "disagree": 0}}, "r²SCAN against r²SCAN+rVV10": {"on_each_member's_sign": {"agree": 2, "disagree": 0}, "on_each_pair's_order": {"agree": 1, "disagree": 0}, "mean_difference": 0.221, "mean_absolute_difference_as_percent_of_the_mean_size": 11.3, "mean_absolute_difference_in_changes_between_members_as_percent_of_their_mean_size": 0.8}, "PBEsol against r²SCAN+rVV10": {"on_each_member's_sign": {"agree": 2, "disagree": 0}, "on_each_pair's_order": {"agree": 1, "disagree": 0}, "mean_difference": 0.257, "mean_absolute_difference_as_percent_of_the_mean_size": 13.2, "mean_absolute_difference_in_changes_between_members_as_percent_of_their_mean_size": 11.3}, "LDA against r²SCAN+rVV10": {"on_each_member's_sign": {"agree": 2, "disagree": 0}, "on_each_pair's_order": {"agree": 1, "disagree": 0}, "mean_difference": -0.185, "mean_absolute_difference_as_percent_of_the_mean_size": 9.5, "mean_absolute_difference_in_changes_between_members_as_percent_of_their_mean_size": 15.7}, "one-shot HSE06 against r²SCAN+rVV10": {"on_each_member's_sign": {"agree": 2, "disagree": 0}, "on_each_pair's_order": {"agree": 1, "disagree": 0}, "mean_difference": 0.36, "mean_absolute_difference_as_percent_of_the_mean_size": 18.4, "mean_absolute_difference_in_changes_between_members_as_percent_of_their_mean_size": 2.9}, "HSE06 against r²SCAN+rVV10": {"on_each_member's_sign": {"agree": 2, "disagree": 0}, "on_each_pair's_order": {"agree": 1, "disagree": 0}, "mean_difference": 0.359, "mean_absolute_difference_as_percent_of_the_mean_size": 18.4, "mean_absolute_difference_in_changes_between_members_as_percent_of_their_mean_size": 1.9}}}, {"quantity": "the mean surface stress, in N/m", "methods_and_checks": ["Single points, in VASP unless another code is named, on r²SCAN+rVV10 structures that the learned potential PET-MAD searched, at 0 K with static nuclei. One-shot HSE06 is HSE06's energy and levels on r²SCAN+rVV10's orbitals, without self-consistency. It hasn't been checked against measurements. A search with twice the effort, from another seed, found a lower form, by over 0.02 J/m², in 3 of 34 films with an ending or moved ions that keep their phase. The largest gain was 0.09 J/m², or 8% of their mean surface energy. The records give the forms so found, but a film with no such start may have missed as much."], "members": [{"member": "n = 1", "r²SCAN+rVV10": -0.31}, {"member": "n = 2", "r²SCAN+rVV10": -2.88}]}]}